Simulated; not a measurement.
{"title": "Diffusion of Ru through Au, by vacancies", "series": ["Guests in Au, on the host's site", "Ru in elemental metals, on the host's site"], "method": "Plane-wave PAW DFT in our DFT code, in a neutral periodic cell of the ideal crystal, of fixed size, at 0 K, with no zero-point energy or spin–orbit coupling. The learned potential PET-MAD-S 1.6 proposed starting structures, and gives none of the values. r²SCAN relaxed them with quicker settings: a 2×2×2 k-mesh, a smearing of 0.2 eV, coarser grids, larger cores for a host's late metals, and plane waves that fade out around 390 eV. r²SCAN's energies are single points at those structures, on a 6×6×6 mesh (interpolated from a coarser one) with that cutoff at 450 eV and a search for lower electronic and magnetic states, and are extrapolated from a smearing of 0.1 eV to none. PBEsol, RPBE and optB86b-vdW gave single points on the coarse mesh, with spin only where r²SCAN has moments and with those structures stretched to each one's own lattice, and take r²SCAN's correction for the mesh.", "search": "The potential found 3 forms and tried 25 paths between them. r²SCAN then made 6 relaxations, screened the saddles that could matter by single points, and made 6 climbing-image elastic bands, from bent starts. No saddle's vibrations were calculated. The search allows one vacancy, within 5.3 Å of the guest, and at most one host atom on a wrong site, so it leaves out clusters of vacancies. This is diffusion through the perfect lattice, while in a real film grain boundaries are often much faster.", "definitions": "The migration barrier is the highest saddle of the lowest path found on which the guest can travel without end, over the defect's lowest form. The pair has to travel as a whole, so the vacancy must also get round the guest, or leave it and come back. A binding energy is positive where the two attract. The activation energies are the highest saddle over the lone guest on its site, with and without the cost of making the vacancy, and hold at low temperature while few guests are paired. But where a vacancy costs less than the binding energy, most guests on these sites are paired in equilibrium, so the one with equilibrium vacancies counts from the pair, and equals the migration barrier. Clusters aren't allowed for. A guest that prefers another sort of site has to pay that difference too. A removed host atom joins the host. A relaxation volume is by how much the defect would swell a free crystal, and directions are on the conventional cell's three axes.", "known_errors": "Against measurements, the main method's activation energies were 7% off on average (0.23 eV, and at worst 32% too low, for Pt in Pt) for self-diffusion in 9 metals, and 6% off on average (0.22 eV, and at worst 17% too high, for Al in Zr) for 14 solutes in Ni, W, Ti and Zr. Differences between guests in one host were off by 0.28 eV, which is 74% of their mean size, and 10 of the 11 over 0.3 eV had the right sign. That misses our mark for the differences. The barrier wasn't checked apart from the other terms. In tests, a final mesh 1.6 times as dense moved 9 barriers by 0.01 eV on average (0.4% of their size, and 0.03 eV at most), and 21 vacancies' formation energies by 0.03 eV on average (1.4% of their size, and 0.13 eV at most). Cells of twice the size moved 14 barriers by 0.09 eV on average (3.0% of their size, and 0.39 eV at most), and 12 vacancies' formation energies by 0.07 eV on average (2.3% of their size, and 0.29 eV at most). VASP in our DFT code's place moved 7 barriers by 0.01 eV on average (0.3% of their size, and 0.02 eV at most), and 4 vacancies' formation energies by 0.01 eV on average (0.3% of their size, and 0.02 eV at most). The search can miss a lower path or form. Of 53 routes that a test searched again, twice as hard and with other potentials, 4 ended with a saddle or a resting form over 0.1 eV lower, and 2 with one that much higher, by up to 23% of the barrier. Binding energies are less sure in proportion. The denser mesh moved 7 of them by 0.03 eV on average (9% of their size, and 0.06 eV at most), and the larger cells moved 10 by 0.04 eV (10%, and 0.14 eV at most).", "host": {"name": "Au", "structure": "face-centred cubic", "space_group": "Fm-3m (225)", "r²SCAN lattice constants, Å": [4.125, 4.125, 4.125], "r²SCAN bulk modulus, GPa": 154, "supercell": "108 sites, at least 12.37 Å from their images"}, "values": {"migration barrier, eV": {"r²SCAN": 1.11, "PBEsol": 1.63, "RPBE": 1.25, "optB86b-vdW": 1.48}, "vacancy's formation energy, eV": {"r²SCAN": 0.43, "PBEsol": 0.66, "RPBE": 0.29, "optB86b-vdW": 0.61}, "activation energy with equilibrium vacancies, eV": {"r²SCAN": 1.53, "PBEsol": 2.26, "RPBE": 1.5, "optB86b-vdW": 2.07}, "binding energy of the lowest pair, eV": {"r²SCAN": 0.0, "PBEsol": 0.03, "RPBE": 0.04, "optB86b-vdW": 0.03}, "activation energy at a fixed concentration of vacancies, eV": {"r²SCAN": 1.1, "PBEsol": 1.6, "RPBE": 1.21, "optB86b-vdW": 1.46}, "r²SCAN binding energy of a pair 5.05 Å apart, eV": -0.01, "the path's highest hop that moves the guest": {"in which": "the guest moves 2.91 Å", "its top over the lowest pair, eV": {"r²SCAN": 1.11, "PBEsol": 1.63, "RPBE": 1.25, "optB86b-vdW": 1.48}}, "directions": "That barrier is for travel in all three dimensions.", "agreement": "r²SCAN, PBEsol, RPBE and optB86b-vdW put the migration barrier from 1.11 to 1.63 eV, a spread of 47% of r²SCAN's value."}, "rates": {"about": "Each is log₁₀ of a rate in s⁻¹, as ν exp(−E/kT) with that functional's energy. ν is 2.3 THz, the frequency in a sine-shaped well of the limiting hop's r²SCAN height, length and mass. That leaves out the entropy and the number of equivalent hops, which can add two or more decades, and an error of 0.1 eV is 0.75 decades at 400 °C.", "one pair's passages over the highest saddle": {"100 °C": {"r²SCAN": -2.6, "PBEsol": -9.7, "RPBE": -4.5, "optB86b-vdW": -7.7}, "400 °C": {"r²SCAN": 4.1, "PBEsol": 0.1, "RPBE": 3.0, "optB86b-vdW": 1.2}, "800 °C": {"r²SCAN": 7.2, "PBEsol": 4.7, "RPBE": 6.5, "optB86b-vdW": 5.4}}, "one guest atom's, with equilibrium vacancies": {"100 °C": {"r²SCAN": -8.4, "PBEsol": -18.2, "RPBE": -7.9, "optB86b-vdW": -15.6}, "400 °C": {"r²SCAN": 0.9, "PBEsol": -4.6, "RPBE": 1.1, "optB86b-vdW": -3.1}, "800 °C": {"r²SCAN": 5.2, "PBEsol": 1.7, "RPBE": 5.3, "optB86b-vdW": 2.7}}}, "the lowest form, in r²SCAN": {"form": "The guest is on a site of Au, 0.02 Å from its centre. Empty site: Au (4.1 Å from the guest).", "guest's nearest atoms' distances, Å": {"Au": [2.86, 2.86, 2.87, 2.87, 2.87, 2.87, 2.87, 2.87, 2.89, 2.89, 2.89, 2.89]}, "guest's Bader charge, e": 0.46, "guest's Bader volume, Å³": 15.2, "guest's moment, μB": 1.79, "relaxation volume, Å³": -9.0, "guest's moment in the other methods, μB": {"PBEsol": 0.0, "RPBE": 0.0, "optB86b-vdW": 0.0}, "atoms around the guest (x y z from it, Å)": "Au 2.03 0.01 -2.03; Au -2.03 0.01 -2.03; Au 2.03 0.01 2.03; Au -2.03 0.01 2.03; Au 0.00 -2.06 -2.00; Au 2.00 -2.06 0.00; Au 0.00 -2.06 2.00; Au -2.00 -2.06 0.00; Au 0.00 2.06 -2.03; Au 0.00 2.06 2.03; Au 2.03 2.06 0.00; Au -2.03 2.06 0.00"}, "the highest saddle, in r²SCAN": {"on a hop in which": "the guest moves 2.91 Å", "guest's nearest atoms' distances, Å": {"Au": [2.68, 2.68, 2.68, 2.69, 3.01, 3.01, 3.02, 3.02]}, "guest's Bader charge, e": 0.53, "guest's Bader volume, Å³": 18.3, "guest's moment, μB": 2.27, "relaxation volume, Å³": -4.7, "atoms around the guest (x y z from it, Å)": "Au -1.04 1.04 2.24; Au 1.04 -1.05 2.24; Au -1.04 1.04 -2.25; Au 1.04 -1.04 -2.24; Au -0.87 2.88 -0.01; Au -2.88 0.87 -0.01; Au 2.89 -0.88 -0.01; Au 0.88 -2.89 -0.01"}, "path": {"about": "Energies here are r²SCAN's with the quicker settings, over form A, which is the lowest with the final ones. These hops can be repeated without end, and each round advances the guest by 2.06 Å along [0 0 1] on average.", "forms": {"A": {"energy, eV": 0.0, "form": "The guest is on a site of Au, 0.02 Å from its centre. Empty site: Au (4.1 Å from the guest)."}, "B": {"energy, eV": 0.15, "form": "The guest is on a site of Au, 0.0 Å from its centre. Empty site: Au (2.9 Å from the guest)."}}, "hops": [{"from": "A", "to": "B", "in which": "an atom of Au moves 2.82 Å", "top, eV": 0.57}, {"from": "B", "to": "B", "in which": "the guest moves 2.91 Å", "top, eV": 1.08}, {"from": "B", "to": "A", "in which": "an atom of Au moves 2.82 Å", "top, eV": 0.57}]}, "run_times": ["r²SCAN relaxation of the perfect supercell, in our DFT code (108 atoms): 112 s on 16 vCPUs (AMD EPYC).", "r²SCAN single points at the full cutoff, on the fine mesh with a search for lower electronic states, and on the coarse mesh, in our DFT code, 6 runs (107 to 108 atoms): 39 to 56 s each on one H100.", "single points in PBEsol, RPBE, optB86b-vdW, in our DFT code, 4 runs (107 to 108 atoms): 10 to 114 s each on one H100.", "relaxations of a reference crystal or molecule in each functional, in our DFT code, 4 runs (1 to 2 atoms): 6 to 14 s each on 8 vCPUs (AMD EPYC, Intel Xeon).", "a search for forms and paths with the learned potential PET-MAD-S 1.6, which only proposes structures (107 atoms): 570 s on 8 vCPUs (AMD EPYC).", "a stretch of the search for the lowest path, which is many r²SCAN relaxations and elastic bands, in our DFT code (107 atoms): 842 s on one H100.", "a search for single sites' forms with the learned potential PET-MAD-S 1.6, which only proposes structures, 2 runs (107 to 108 atoms): 72 to 205 s each on 4 vCPUs (AMD EPYC, Intel Xeon).", "r²SCAN relaxations of one site, in our DFT code, 2 runs (107 to 108 atoms): 84 to 726 s each on 8 vCPUs (AMD EPYC, AMD EPYC 9755)."]}